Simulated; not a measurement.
{"formula": "Ba2Zn3In5", "space_group": "Ibam", "property": "Bader charges", "method": {"name": "r²SCAN, with Bader's analysis of the density", "program": "our DFT code", "known_error": "In our tests on over 100 crystals, our DFT code's and VASP's mean charges of an element differed by 0.01 e in the median, and by about 0.3 e at most, in perchlorates, where our DFT code's match a calculation with all the electrons."}, "notes": ["Sites are numbered by element in the order of the structure's list, and are given only where an element's atoms differ by 0.05 e or more.", "A Bader charge is not an oxidation state: in a salt it's usually smaller, and in an alloy it also counts how the atoms share the space.", "Our own script averages the atoms' charges, and gives any maximum of the density on a bond between two like atoms of a non-metal or metalloid to those atoms.", "Electrons between the atoms, as in an electride, count as an atom's unless the density has a maximum there."], "structure": {"cell": {"a": 11.764, "b": 13.416, "c": 6.708}, "sites": [["Ba", "8j", 0.2464, 0.1269, 0], ["Zn", "4a", 0, 0, 0.25], ["Zn", "8j", 0.1355, 0.3787, 0], ["In", "4b", 0.5, 0, 0.25], ["In", "8g", 0, 0.2584, 0.25], ["In", "8j", 0.1336, 0.8825, 0]], "relaxed_in": "r²SCAN", "starting_structure": "a calculated one from the Alexandria database"}, "values": {"mean_charges_e": {"Ba": 1.23, "Zn": -0.31, "In": -0.3}, "charges_of_unlike_sites_e": {"Zn1": -0.2, "Zn2": -0.37, "In1": -0.21, "In2": -0.25, "In3": -0.4}, "mean_basin_volumes_Å3": {"Ba": 28.4, "Zn": 21.9, "In": 28.4}}, "ground_state": {"method": "r²SCAN", "program": "our DFT code", "energy_above_hull_meV_per_atom": 24, "magnetic_order": "none"}, "run_times": {"this_property": ["Our DFT code, r²SCAN single point with Bader charges (20 atoms, 192 k-points): 15 s on 16 vCPUs (AMD EPYC)."]}}